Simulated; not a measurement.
{"formula": "C15H16ClNO2S", "space_group": "P-1", "property": "relaxed structure and formation energy", "method": {"name": "r²SCAN+rVV10", "program": "dft", "known_error": "On molecular and organic crystals with hydrogen in our tests, none with a Hubbard U, it put 14 formation energies 0.1 eV per atom below their measured enthalpies, and made volumes 5% too small, on average. Its competing phases and elements may have used any of our builds. Put on one zero, their energies agreed within 0.13 meV per atom in nine of ten, but about one magnetic run in fifty ended in another state."}, "notes": ["The hull is built from a list of measured and predicted phases of these elements, in the same method. Most of those were relaxed by a learned potential and then loosely by DFT, which in a few left the potential's cell as it was.", "The formation energy leaves out zero-point energy, which matters with so much hydrogen, and in our tests those of compounds rich in N–H bonds lay 0.06 to 0.19 eV per atom below their measured enthalpies.", "The cohesive energy is relative to free atoms, and not to free molecules.", "An organic compound can lie far above the hull and still keep, since its bonds change only over high barriers.", "The groups are judged by their atoms' distances, and leave out bonds to metals.", "A label such as C1 counts that element's sites, in the structure's order.", "The formation energy is relative to graphite, H₂ molecules, O₂ molecules, N₂ molecules, orthorhombic S₈ and Cl₂ molecules.", "Our list of phases has no other structure of this formula, so none was compared.", "In a crystal of molecules, the gap in r²SCAN+rVV10 was typically 35 to 45% narrower than by G₀W₀ in our tests."], "values": {"formation_energy_eV_per_atom": -0.16, "energy_above_hull_meV_per_atom": 207, "cohesive_energy_eV_per_atom": 4.82, "band_gap_eV": 3.66, "gap_is_direct": true, "least_direct_gap_eV": 3.66, "density_g_per_cm3": 1.53, "volume_Å3_per_atom": 9.32, "magnetic_order": "none", "covalent_groups_of_non_metals_per_formula_unit": {"C15H16ClNO2S": 1}, "dimensions_of_bonding": 0, "is_polar": false, "nearest_neighbours_Å": {"H–N": 1.02, "C–H": 1.08, "C–C": 1.39, "O–S": 1.43, "C–Cl": 1.73}, "neighbours": {"C1, C6, C8, C10, C12 and C14": "1 H at 1.08 to 1.09 Å and 2 C at 1.39 to 1.40 Å (C–C–C 118 to 122°)", "C2, C7 and C9": "3 C at 1.39 to 1.50 Å", "C3, C5 and C11": "3 H at 1.09 Å and 1 C at 1.49 to 1.50 Å", "C4": "2 C at 1.40 Å and 1 N at 1.44 Å", "C13": "2 C at 1.40 and 1.41 Å (121° apart) and 1 S at 1.77 Å", "C15": "2 C at 1.39 Å (122° apart) and 1 Cl at 1.73 Å", "H1, H2, H3, H4, H5, H6, H7, H8, H9, H10, H11, H13, H14, H15 and H16": "1 C at 1.08 to 1.09 Å", "H12": "1 N at 1.02 Å, facing 1 O at 1.98 Å (N–H···O 161°)", "O1 and O2": "1 S at 1.43 to 1.44 Å", "N": "1 H at 1.02 Å, 1 C at 1.44 Å and 1 S at 1.65 Å (C–N–S 118°)", "S": "2 O at 1.43 and 1.44 Å (119° apart), 1 N at 1.65 Å and 1 C at 1.77 Å", "Cl": "1 C at 1.73 Å"}, "lowest_mixture_of_other_formulas": [{"formula": "C", "share_of_atoms": 0.361}, {"formula": "CH4", "space_group": "I-43m", "share_of_atoms": 0.278, "formation_energy_eV_per_atom": -0.258, "structure_is_from": "the Materials Project"}, {"formula": "H2O", "space_group": "R-3", "share_of_atoms": 0.167, "formation_energy_eV_per_atom": -1.067, "structure_is_from": "the Materials Project"}, {"formula": "NH4Cl", "space_group": "P-43m", "share_of_atoms": 0.167, "formation_energy_eV_per_atom": -0.706, "structure_is_from": "the Materials Project"}, {"formula": "S", "share_of_atoms": 0.028}], "energy_above_that_mixture_meV_per_atom": 207}, "structure": {"cell": {"a": 8.086, "b": 8.218, "c": 10.811, "alpha": 90, "beta": 94.96, "gamma": 110.33}, "sites": [["C", "2i", 0.0106, 0.3809, 0.2908], ["C", "2i", 0.0811, 0.3441, 0.6213], ["C", "2i", 0.1112, 0.7905, 0.0695], ["C", "2i", 0.0969, 0.6682, 0.382], ["C", "2i", 0.1344, 0.2061, 0.5645], ["C", "2i", 0.1648, 0.6295, 0.719], ["C", "2i", 0.1447, 0.5293, 0.3422], ["C", "2i", 0.2104, 0.4941, 0.6741], ["C", "2i", 0.3027, 0.8202, 0.1066], ["C", "2i", 0.332, 0.1303, 0.8413], ["C", "2i", 0.3321, 0.5321, 0.3552], ["C", "2i", 0.3928, 0.7545, 0.027], ["C", "2i", 0.4009, 0.9098, 0.2152], ["C", "2i", 0.4204, 0.0682, 0.7593], ["C", "2i", 0.4287, 0.2199, 0.948], ["H", "2i", 0.0262, 0.7266, 0.1412], ["H", "2i", 0.0741, 0.1754, 0.4692], ["H", "2i", 0.0459, 0.2724, 0.2601], ["H", "2i", 0.0679, 0.7097, -0.0154], ["H", "2i", 0.0907, 0.9134, 0.0527], ["H", "2i", 0.091, 0.0852, 0.6138], ["H", "2i", 0.2678, 0.7457, 0.7581], ["H", "2i", 0.1928, 0.1119, 0.822], ["H", "2i", 0.2776, 0.2499, 0.563], ["H", "2i", 0.3486, 0.5061, 0.6777], ["H", "2i", 0.3213, 0.6807, 0.9442], ["H", "2i", 0.3346, 0.8169, 0.485], ["H", "2i", 0.3324, 0.3995, 0.3582], ["H", "2i", 0.3501, 0.0031, 0.6732], ["H", "2i", 0.4037, 0.5932, 0.2765], ["H", "2i", 0.4074, 0.6022, 0.4395], ["O", "2i", 0.154, 0.0237, 0.2755], ["O", "2i", 0.4429, 0.122, 0.4041], ["N", "2i", 0.2304, 0.8277, 0.4294], ["S", "2i", 0.3035, 0.9866, 0.3323], ["Cl", "2i", 0.3269, 0.3031, 0.0533]], "relaxed_in": "r²SCAN+rVV10", "before_relaxation": {"source": "a measured one from the Crystallography Open Database", "space_group": "P-1", "cell": {"a": 8.275, "b": 8.43, "c": 11.195, "alpha": 92.12, "beta": 96.15, "gamma": 109.58}, "sites": [["C", "2i", 0.0315, 0.3834, 0.2922], ["C", "2i", 0.0641, 0.3495, 0.6231], ["C", "2i", 0.1034, 0.7753, 0.0727], ["C", "2i", 0.1102, 0.6667, 0.3778], ["C", "2i", 0.1197, 0.2141, 0.5684], ["C", "2i", 0.1402, 0.6317, 0.7153], ["C", "2i", 0.1613, 0.5322, 0.34], ["C", "2i", 0.188, 0.5012, 0.6729], ["C", "2i", 0.2952, 0.8124, 0.1074], ["C", "2i", 0.3453, 0.1268, 0.8455], ["C", "2i", 0.3469, 0.5408, 0.3529], ["C", "2i", 0.3843, 0.7532, 0.0273], ["C", "2i", 0.393, 0.9028, 0.2142], ["C", "2i", 0.4302, 0.0693, 0.7634], ["C", "2i", 0.4409, 0.2154, 0.9499], ["H", "2i", 0.0416, 0.7222, 0.1365], ["H", "2i", 0.0556, 0.1751, 0.49], ["H", "2i", 0.0613, 0.2926, 0.2649], ["H", "2i", 0.0646, 0.7012, 0.0003], ["H", "2i", 0.0824, 0.8789, 0.0591], ["H", "2i", 0.0981, 0.1216, 0.619], ["H", "2i", 0.2246, 0.7313, 0.7495], ["H", "2i", 0.227, 0.1062, 0.8306], ["H", "2i", 0.241, 0.2589, 0.5613], ["H", "2i", 0.3047, 0.5142, 0.6774], ["H", "2i", 0.3235, 0.6908, 0.9564], ["H", "2i", 0.325, 0.824, 0.468], ["H", "2i", 0.3516, 0.4286, 0.3537], ["H", "2i", 0.3682, 0.0108, 0.6916], ["H", "2i", 0.4007, 0.5947, 0.2862], ["H", "2i", 0.4067, 0.6047, 0.4268], ["O", "2i", 0.1517, 0.0109, 0.2791], ["O", "2i", 0.4379, 0.112, 0.4016], ["N", "2i", 0.2397, 0.8274, 0.4226], ["S", "2i", 0.3011, 0.978, 0.3312], ["Cl", "2i", 0.3395, 0.2914, 0.0558]]}}, "measured": ["Measured at an unlisted temperature: a = 8.275 Å, b = 8.430 Å, c = 11.195 Å, α = 92.12°, β = 96.15° and γ = 109.58° (Rodrigues et al., Acta Crystallographica E, 2011; COD 2232177). The relaxed volume is 8.0% smaller. In the measured cell, the relaxed fractional coordinates put every atom but H within 0.22 Å of its measured place, and every H within 0.40 Å. A measured place of H is often rough, above all where it was found with X-rays, which hardly see H and put it too near the atom that it is bonded to."], "notes_on_the_results": {"notes": ["DFT reaches this structure both by itself and after a learned potential has taken the relaxation's first steps. No distortion of lower symmetry was looked for, except any that an order of spins or orbitals brings, so the crystal may be unstable against one.", "Its volume ends 8% smaller than in the measured structure from which it began. The calculation leaves out thermal and zero-point expansion.", "The strongest bonds, judged by their lengths, form separate C₁₅H₁₆O₂NSCl groups, and the shortest contact between those is H–O at 1.98 Å. Between atoms other than H it is O–N at 2.97 Å.", "No moments survive from a start with parallel spins.", "The band gap is direct, at the zone-boundary point k = (−0.5, 0.5, 0.5). The valence bands are as high at a point near k = (−0.3, 0.43, 0.25), to within 0.01 eV. Here k is in the reciprocal axes of the conventional cell."]}, "run_times": {"relaxation_and_ground_state": ["The learned potential PET-MAD, first guess at the structure, which DFT may not use (72 atoms): 42 s on 4 vCPUs (AMD EPYC).", "r²SCAN+rVV10 single point, 2 runs (72 atoms, 18 k-points, spin-polarised): 19 to 23 s each on 16 vCPUs (Intel Xeon).", "r²SCAN+rVV10 relaxation, 4 runs (72 atoms): from 13 s (18 k-points, 2 steps) to 62 s (12 k-points, 12 steps) on 16 vCPUs, summing to 2.5 min.", "r²SCAN+rVV10 single point with band energies, 3 runs (72 atoms, 18 k-points): from 17 s (bands at 38 k-points) to 24 s (bands at 66 k-points) on 16 vCPUs (AMD EPYC), summing to 59 s.", "Together these used 71 vCPU-minutes."]}}